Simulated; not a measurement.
{"formula": "MoCrPt14", "space_group": "P4/mmm", "property": "electric field gradients and quadrupole couplings", "method": {"name": "r²SCAN", "program": "dft", "known_error": "In our tests on 74 crystals, none a known magnet or with a U, 83 quadrupole couplings lay typically 10% from the measured ones, but small ones can be far off, and in four salts with nearly degenerate d orbitals Fe's Mössbauer splittings were mostly 1.6 to 3 times too large."}, "notes": ["Spin–orbit coupling is left out, which can move the gradients at and beside Pt. In our tests it moved some heavy elements' by next to nothing, and Bi's in Bi₂Se₃ by over half.", "The gradients are those of the magnetic state, whose order, uneven filling of the orbitals or slight distortion can give a site a gradient or an asymmetry that the structure's symmetry forbids.", "The remaining notes are on the crystal's structure and ground state.", "r²SCAN puts the magnetic metals Cr, Fe and Co too low in energy beside many of their compounds, so one that has been made can seem unstable, most of all where that element is among its competing phases.", "r²SCAN can give a metal moments that are too large, or that the real one lacks, and can choose the wrong order."], "caution": "Some of these results are doubtful; see the notes after them.", "structure": {"cell": {"a": 5.542, "c": 7.889}, "sites": [["Mo", "1a", 0, 0, 0], ["Cr", "1c", 0.5, 0.5, 0], ["Pt", "1b", 0, 0, 0.5], ["Pt", "1d", 0.5, 0.5, 0.5], ["Pt", "2e", 0, 0.5, 0.5], ["Pt", "2f", 0, 0.5, 0], ["Pt", "8r", 0.2497, 0.2497, 0.2415]], "relaxed_in": "r²SCAN", "starting_structure": "a calculated one from the Alexandria database"}, "values": {"sites": null}, "ground_state": {"method": "r²SCAN", "program": "dft", "energy_above_hull_meV_per_atom": 13, "magnetic_order": "antiferromagnetic", "kind_of_order_is_decided_in_this_method": false}, "notes_on_the_results": {"notes": ["The gradients are for atoms at rest. Vzz is the tensor's principal value of largest size, in 10²¹ V/m², and η its asymmetry. A site's number counts its element's sites in the structure's order. None is given as a value, since a gradient at Pt didn't settle.", "The gradient at Pt1 didn't settle, since its Vzz of about +1.61 changes by 1.20 on a coarser mesh of k-points.", "The gradient at Pt2 didn't settle, since its Vzz of about −1.78 changes by 0.83 on a coarser mesh of k-points.", "The gradient at Pt3 didn't settle, since its Vzz of about +3.29 changes by 0.97 on a coarser mesh of k-points.", "At Pt4, Vzz = +6.48 at right angles to c (towards a neighbouring Mo) and η = 0.49.", "At Pt5, Vzz = +2.70 along its bonds to Mo and Pt and η = 0.51. A coarser mesh of k-points changes it by 7%.", "By Löwdin's projections, Pt4's d orbitals hold 8.91 electrons, and dxy + dx²−y² − (dxz + dyz)/2 − dz² is +0.09, with z along the axis of Vzz; Pt5's d orbitals hold 8.93 electrons, and dxy + dx²−y² − (dxz + dyz)/2 − dz² is +0.04, with z along the axis of Vzz. These counts move charge from anions to cations, so they compare only between sites with like neighbours, and to about 0.03 electron. A positive imbalance makes Vzz more positive, but uneven p orbitals, which aren't counted, often outweigh it.", "Vzz at other sites: Mo +0.05, Cr +3.01.", "At another element's site that isn't called unsure, a coarser mesh of k-points may change the gradient by up to a quarter, or by 0.04 × 10²¹ V/m² where it is small.", "The remaining notes are on the crystal's structure and ground state.", "The magnetic order is undecided, since the lowest states are too close to rank with confidence."]}, "run_times": {"this_property": ["r²SCAN single point with electric field gradients, 2 runs (32 atoms, spin-polarised, 800 eV cutoff): 3.0 min (108 k-points) and 6.9 min (200 k-points) on 16 vCPUs (Intel Xeon).", "r²SCAN single point (32 atoms, 432 k-points, spin-polarised): 3.7 min on 16 vCPUs (Intel Xeon).", "Together these used 3.6 vCPU-hours."]}}